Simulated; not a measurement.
{"formula": "ZnAl2O4", "space_group": "Fd-3m", "property": "barrier to an ion's migration", "of": {"ion": "Zn", "charge": 2, "mechanism": "vacancy", "path": "the easiest"}, "method": {"name": "HSE06 in a supercell, on paths from nudged elastic bands in the learned potential PET-MAD", "program": "The DFT code, with UPET 0.3.1 and ASE 3.30 for the paths", "known_error": "In our tests on 21 barriers of charged defects in insulators, nearly all of them vacancies, HSE06 missed the measured one by 0.16 eV on average and was too low in 17, where r²SCAN missed by 0.13 eV."}, "notes": ["The barrier is the least energy, above the lowest form of one isolated vacancy, at which the hops that were found join into an endless path. The energy to make the vacancy, its binding to other defects, and zero-point motion are left out.", "The supercell has 56 atoms and repeats every 8.1 Å, with the crystal's lattice held. The vacancy is made by removing Zn²⁺, against a uniform background charge, so no polaron goes with it. The lattice is r²SCAN's, and HSE06's own could give another barrier. The potential has no notion of charge, so its own energies may be those of another charge.", "The potential's own values come from structures that the learned potential PET-MAD relaxed and DFT didn't. The potential was trained on r²SCAN, and has no notion of charge.", "HSE06 samples the supercell's whole zone with one special k-point.", "Within one search, any second potential only recalculates the energies, with no atom moved, and its figures aren't given here.", "The search follows a limited number of forms and hops, and can miss a lower path.", "Fixed settings of the search for hops, unless a run says otherwise: BFGS relaxes the defect's forms to 0.015 eV/Å or for 150 steps, whichever comes first. A band starts with 5 to 9 images between its ends, and has springs of 1 eV/Å² and the improved tangent. FIRE moves it to 0.3 eV/Å or for 25 steps, and then, with its top image climbing and looser limits for the others, to 0.04 eV/Å or for 80 steps. A band that passes a resting place is split there. A top image that hasn't settled is then moved on its own, by BFGS. A hop is given up if its ends relax to other places, if over 0.12 eV/Å is left on its top image, or if an atom jumps over 2.2 Å between images. In a larger cell BFGS relaxes each form and saddle to 0.01 eV/Å or for 110 steps, with a saddle kept from moving along its band. Any band still running 120 minutes into the search is stopped, and so is any relaxation at 180 minutes.", "Fixed settings of DFT's correction of a hop: it takes up to 10 quasi-Newton steps, which start from the potential's force constants and move no atom over 0.2 Å. They end once the next is predicted to change the energy by under 0.02 eV, or 0.06 after the last that is allowed, and that change is added. A saddle whose first forces reach 0.15 eV/Å (rms) is also tested by a step off it, if any step is left. HSE06 takes its own such steps after the semilocal functional's, from that one's geometry and force constants wherever it has settled the cell.", "The remaining notes are on the crystal's structure and ground state.", "The gap in r²SCAN is typically 20 to 30% too narrow, by our tests."], "caution": "Some of these results are doubtful; see the notes after them.", "structure": {"origin_choice": 2, "cell": {"a": 8.079}, "sites": [["Zn", "8a", 0.125, 0.125, 0.125], ["Al", "16d", 0.5, 0.5, 0.5], ["O", "32e", 0.2641, 0.2641, 0.2641]], "relaxed_in": "r²SCAN", "starting_structure": "a measured one from the Crystallography Open Database"}, "values": {"barrier_eV": 0.71, "path_crosses_the_crystal": "in all three directions", "hops_calculated_in_DFT": [{"between": "two Zn sites", "length_Å": 3.5, "direction": "along ⟨111⟩", "saddle_above_the_lowest_form_eV": 0.71}], "neighbours_of_the_moving_ion": {"at_the_limiting_saddle": "3 O at 1.92 Å", "nearest_other_atom_there": "O at 2.49 Å", "nearest_O_there_had_they_not_moved": "1.90 Å", "nearest_O_when_it_is_on_its_lattice_site": "4 at 1.95 Å"}, "by_the_learned_potential_alone": {"barrier_without_size_correction_eV": null, "energies_along_the_limiting_hop_without_size_correction_eV": [0.0, 0.3, 0.63, 0.75, 0.69, 0.78, 0.65, 0.31, 0.0], "limiting_hop_bows_by_Å": 0.0}}, "ground_state": {"method": "r²SCAN", "program": "dft", "energy_above_hull_meV_per_atom": 0, "magnetic_order": "none"}, "notes_on_the_results": {"notes": ["The barrier isn't corrected for the strain between the defect and its periodic copies, which is often worth 0.1 eV. The potential's correction, from a cell of 224 atoms (14.0 Å), wasn't applied, since its energies, on structures that it relaxed and DFT didn't, shift there against each other by up to 0.15 eV, which is more than strain would explain, so the cell's size may matter more than usual. By a sum over point charges, the charge's interaction with its copies makes the barrier too high by about 0.9 eV divided by the static permittivity, which wasn't calculated.", "In the potential, and before any correction for the cell's size, the limiting hop has a resting place on the way, 0.09 eV below the saddle.", "For comparison, r²SCAN by the DFT code puts the limiting saddle 0.74 eV above the same form of the vacancy, in the same supercell, where HSE06 has 0.71.", "On the vacancy and the saddle as r²SCAN had relaxed them, HSE06 found forces of 0.06 and 0.07 eV/Å (rms), so small that the gain from relaxing was only estimated.", "The potential's own barrier has no value, since the top of a hop that may decide the barrier changes from 0.78 to 0.62 eV between supercells of 56 and 224 atoms. Taken as they stand, its energies give 0.78 eV in this supercell."]}, "run_times": {"this_property": ["HSE06 single point, 3 runs: from 5 s (14 atoms, 3×3×3 k-mesh) to 20 s (55 atoms, 1 k-point, charged cell) on 16 vCPUs (AMD EPYC), summing to 43 s.", "r²SCAN single point, 8 runs: from 5 s to 7 s (both of those: 55 atoms, 1 k-point, charged cell) on 4 vCPUs (AMD EPYC), summing to 48 s.", "The learned potential PET-MAD, relaxations and nudged elastic bands for a vacancy's hops (55 atoms, at least 1 path, minima and saddles relaxed again with 223 atoms): 79 s on 16 vCPUs (AMD EPYC).", "The learned potential PET-MAD, finite-difference Hessian to precondition DFT's steps, 2 runs (55 atoms): 30 to 31 s each on 4 vCPUs (Intel Xeon).", "Together these used 40 vCPU-minutes."]}}